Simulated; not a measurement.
{"formula": "LiAmTi2O6", "space_group": "Pmc2_1", "property": "magnetic ground state among collinear orders", "method": {"name": "r²SCAN", "program": "dft", "known_error": "On compounds of Ce, Yb and the actinides in our tests, it told rightly whether a magnet has a net moment or is an antiferromagnet in 29 of 41, and gave moments to 30 of 43 that have no magnetic order."}, "notes": ["The moments are spins alone, and a site's is that within a sphere whose radius is about 0.4 of its atom's shortest bond.", "The values with spin–orbit coupling rest on a further run, with no atom moved and the spins started along c. All the others leave it out.", "Nearly all the compounds of Am from which the hull is built are copies of like elements' compounds, so a missing competing phase is likelier than usual.", "A partly filled 5f shell has several states in r²SCAN, and a calculation can end in one that is up to 0.1 eV per atom above the lowest, with another gap and another ranking of the magnetic orders. In our tests against measurement, r²SCAN bound trivalent americium too weakly, by about 0.8 eV for each Am atom, and tetravalent by 0.4. So it can make americium divalent where it really isn't.", "The moments on americium are the spins alone, without the orbital moment. In trivalent americium, the usual kind, the orbital moment cancels the spin, so americium may really have no moment.", "r²SCAN puts the filled 5f levels of americium too high and the empty ones too low, so the real gap may be much wider than r²SCAN's, as it was by 1.5 to 2 eV in our tests of three dioxides.", "With spin–orbit coupling a gap in r²SCAN is usually too narrow, so it needn't be nearer the real one than the gap without."], "caution": "Some of these results are doubtful; see the notes after them.", "structure": {"cell": {"a": 7.623, "b": 5.313, "c": 5.499}, "sites": [["Li", "2a", 0, 0.2095, 0], ["Am", "2b", 0.5, 0.2383, 0.0781], ["Ti", "4c", 0.2342, 0.2617, 0.5981], ["O", "2a", 0, 0.1549, 0.6257], ["O", "2b", 0.5, 0.3268, 0.6409], ["O", "4c", 0.2155, 0.438, 0.936], ["O", "4c", 0.2971, 0.0433, 0.3442]], "relaxed_in": "r²SCAN", "starting_structure": "a guess, made by putting other elements into another crystal's structure, with its cell estimated from like compounds, by learned potentials and a fit to DFT's volumes"}, "values": {"magnetic_order": "antiferromagnetic", "kind_of_order_is_decided_in_this_method": true, "net_moment_μB_per_formula_unit": 0.0, "site_moments_μB": {"Am": [5.37, -5.37]}, "with_spin_orbit": {"sizes_of_spin_moments_μB": {"Am": 5.17}}, "without_it_on_the_same_k_points": {"sizes_of_spin_moments_μB": {"Am": 5.37}}, "list_of_orders": [{"order": "spins opposed in all of the Am–Am pairs at 3.74 Å, all at 3.91 Å, none at 5.31 Å and all at 7.62 Å", "energy_meV_per_magnetic_atom": -2.4}, {"order": "the ground state's order (spins opposed in all of the Am–Am pairs at 3.74 Å, all at 3.91 Å, none at 5.31 Å and none at 7.62 Å)", "energy_meV_per_magnetic_atom": -2.4}, {"order": "parallel spins", "energy_meV_per_magnetic_atom": 0}, {"order": "spins opposed in none of the Am–Am pairs at 3.74 Å, none at 3.91 Å, none at 5.31 Å and all at 7.62 Å", "energy_meV_per_magnetic_atom": 0.1}, {"order": "spins opposed in all of the Am–Am pairs at 3.74 Å, none at 3.91 Å, all at 5.31 Å and none at 7.62 Å", "energy_meV_per_magnetic_atom": 1.2}]}, "ground_state": {"method": "r²SCAN", "program": "dft", "energy_above_hull_meV_per_atom": 15}, "notes_on_the_results": {"notes": ["By their coarse meshes of k-points, the list's energies can be several meV off.", "Spins are opposed in all of the Am–Am pairs at 3.74 Å and in all at 3.91 Å. The spins form alternating (001) layers, 2.7 Å apart. The pairs that O bridges at over 140° are Am–O–Am at 5.31 Å (165°), all parallel.", "This is the lowest state found from 12 collinear starts. The list's distances and energies, per Am, are from rougher runs with fewer k-points, on the structure relaxed from parallel spins. With the full k-points, and relaxed only where that promised a gain, this state lies 2.4 meV per Am below parallel spins. Relaxing this order promised next to no gain, so its structure is the one to which the parallel start relaxed. The list leaves out further states, from +0.2 up."]}}